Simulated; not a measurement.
{"formula": "In6TeO12", "space_group": "R-3", "property": "spin–orbit splittings at the band edges", "method": {"name": "r²SCAN with spin–orbit coupling", "program": "dft", "known_error": "In our tests on 11 semiconductors with no atom heavier than tellurium, r²SCAN's split-off energies were typically 5% under the measured ones (in Carrier and Wei, arXiv:cond-mat/0403409), while its gaps are usually too narrow, and its spin splittings have had only one test against measurement (Sakano et al., arXiv:1205.3005)."}, "notes": ["The bands, and so the gap, were made self-consistent with spin–orbit coupling, with no atom moved.", "The crystal has an inversion, which with time reversal keeps every level twofold, so no band's spins are split.", "The remaining notes are on the crystal's structure and ground state.", "The gap of an oxide of Zn, Cd, In or tetravalent Sn in r²SCAN is often half the real one."], "structure": {"cell": {"a": 9.48, "c": 9.016}, "sites": [["In", "18f", 0.0361, 0.2507, 0.6447], ["Te", "3a", 0, 0, 0], ["O", "18f", 0.0221, 0.2207, 0.3963], ["O", "18f", 0.0272, 0.1839, 0.8842]], "relaxed_in": "r²SCAN", "starting_structure": "a calculated one from the Materials Project"}, "values": {"r²SCAN_gap_without_the_coupling_eV": 1.92, "r²SCAN_gap_with_the_coupling_eV": 1.92, "valence_top_at": "Γ", "conduction_bottom_at": "Γ", "valence_spin_splitting_meV": 0, "valence_spin_splitting_coefficient_α_eV_Å": 0, "conduction_spin_splitting_meV": 0, "conduction_spin_splitting_coefficient_α_eV_Å": 0}, "ground_state": {"method": "r²SCAN", "program": "dft", "energy_above_hull_meV_per_atom": 4, "magnetic_order": "none"}, "notes_on_the_results": {"notes": ["Without the coupling, neither edge is a threefold level that lies clear of the other bands, so no split-off energy is given."]}, "run_times": {"this_property": ["r²SCAN+SOC single point with band energies (19 atoms, 54 k-points, with a search for the band edges): 4.5 min on 16 vCPUs (Intel Xeon)."]}}